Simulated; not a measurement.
{"formula": "Ba4Pd4Si3", "space_group": "C2/c", "property": "relaxed structure and formation energy", "method": {"name": "r²SCAN", "program": "dft", "known_error": "On alloys and other crystals with few anions or none in our tests, it missed measured formation enthalpies by 0.05 eV per atom and volumes by 1.5% on average. Its competing phases and elements may have used any of our builds. Put on one zero, their energies agreed within 0.13 meV per atom in nine of ten, but about one magnetic run in fifty ended in another state."}, "notes": ["A learned potential took the relaxation's first steps, and DFT finished it. No distortion of lower symmetry was looked for, except any that an order of spins or orbitals brings, so the crystal may be unstable against one.", "The hull is built from a list of measured and predicted phases of these elements, in the same method. Most of those were relaxed by a learned potential and then loosely by DFT, which in a few left the potential's cell as it was.", "In our tests the cohesive energies of 22 transition metals missed by 0.4 eV per atom on average, and a compound carries its elements' errors in proportion.", "The states at the Fermi level are averaged over about 0.1 eV.", "A label such as Ba1 counts that element's sites, in the structure's order.", "The formation energy is relative to bcc Ba, fcc Pd (ferromagnetic in r²SCAN, unlike the real metal; the moments lower that metal by about 10 meV per Pd atom) and diamond Si.", "Our list of phases has no other structure of this formula, so none was compared."], "structure": {"cell": {"a": 23.331, "b": 6.544, "c": 7.897, "beta": 106.44}, "sites": [["Ba", "8f", 0.0747, 0.1236, 0.4684], ["Ba", "8f", 0.1693, 0.387, 0.9268], ["Pd", "8f", 0.0488, 0.3693, 0.0619], ["Pd", "8f", 0.223, 0.145, 0.6142], ["Si", "4e", 0, 0.5753, 0.25], ["Si", "8f", 0.1963, 0.1063, 0.2959]], "relaxed_in": "r²SCAN", "before_relaxation": {"source": "a guess, made by putting other elements into another crystal's structure, and relaxing or resizing it with learned potentials", "space_group": "C2/c", "cell": {"a": 23.408, "b": 6.462, "c": 7.92, "beta": 108.31}, "sites": [["Ba", "8f", 0.0734, 0.1187, 0.4577], ["Ba", "8f", 0.1661, 0.3867, 0.9184], ["Pd", "8f", 0.0494, 0.3782, 0.0743], ["Pd", "8f", 0.2235, 0.1432, 0.6114], ["Si", "4e", 0, 0.5964, 0.25], ["Si", "8f", 0.1965, 0.1045, 0.2923]]}}, "values": {"formation_energy_eV_per_atom": -0.686, "energy_above_hull_meV_per_atom": 78, "cohesive_energy_eV_per_atom": 4.19, "band_gap_eV": 0.0, "states_at_fermi_level_per_eV_per_atom": 0.38, "unenhanced_sommerfeld_coefficient_mJ_per_K2_per_mol_of_atoms": 0.89, "density_g_per_cm3": 6.08, "volume_Å3_per_atom": 26.28, "magnetic_order": "none", "dimensions_of_bonding": 3, "is_polar": false, "nearest_neighbours_Å": {"Pd–Si": 2.38, "Ba–Pd": 3.12}, "neighbours": {"Ba1": "5 Pd at 3.25 to 3.49 Å, 5 Si at 3.48 to 4.15 Å and 7 Ba at 3.96 to 4.27 Å", "Ba2": "7 Pd at 3.12 to 3.85 Å, 6 Si at 3.35 to 4.01 Å and 4 Ba at 3.96 to 4.07 Å", "Pd1": "2 Si at 2.43 and 2.51 Å (111° apart), 1 Pd at 2.79 Å and 6 Ba at 3.25 to 3.76 Å", "Pd2": "3 Si (1 at 2.38, 1 at 2.43 and 1 at 2.44 Å), 1 Pd at 2.83 Å and 6 Ba at 3.12 to 3.85 Å", "Si1": "4 Pd (2 at 2.43 and 2 at 2.51 Å), 8 Ba at 3.61 to 4.15 Å and 2 Si at 4.07 Å", "Si2": "3 Pd (1 at 2.38, 1 at 2.43 and 1 at 2.44 Å) and 6 Ba at 3.35 to 3.58 Å [1 more Ba at 4.01 Å]"}, "shortest_distances_of_other_pairs_Å": {"Si–Si": 3.95}, "lowest_mixture_of_other_formulas": [{"formula": "BaPdSi", "space_group": "P2_13", "share_of_atoms": 0.818, "formation_energy_eV_per_atom": -0.803, "structure_is_from": "the Materials Project"}, {"formula": "BaPd", "space_group": "P6_3/mmc", "share_of_atoms": 0.182, "formation_energy_eV_per_atom": -0.589, "structure_is_from": "the Materials Project"}], "energy_above_that_mixture_meV_per_atom": 78}, "notes_on_the_results": {"notes": ["No lower state came from starting with parallel spins."]}, "run_times": {"relaxation_and_ground_state": ["The learned potential PET-MAD, first guess at the structure, which DFT may not use (22 atoms): 17 s on 4 vCPUs (AMD EPYC).", "r²SCAN single point (22 atoms, 15 k-points, spin-polarised): 40 s on 4 vCPUs (Intel Xeon).", "r²SCAN single point, 4 runs (22 atoms): from 16 s (64 k-points, light settings) to 48 s (196 k-points) on 16 vCPUs (Intel Xeon), summing to 2.0 min.", "r²SCAN relaxation (22 atoms, 72 k-points, 7 steps): 39 s on 16 vCPUs (Intel Xeon).", "r²SCAN single point with band energies (22 atoms, 100 k-points, bands at 146 k-points): 59 s on 16 vCPUs (Intel Xeon).", "Together these used 61 vCPU-minutes."]}}